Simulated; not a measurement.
{"material": "amorphous Al₀.₅Sn₀.₅O₁.₅N₀.₁₇ on 4H-SiC", "family": "amorphous insulators on GaN and silicon carbide", "design": {"channel": "4H-SiC", "host": "Sn", "guest": "Al", "share": 0.5, "nitrogen": 0.1}, "what": "one periodic stack of amorphous Al₀.₅Sn₀.₅O₁.₅N₀.₁₇ and 4H-SiC(0001), with two interfaces", "formula": "Al20Sn20C120H24N8O70Si120", "method": "Quenched from the melt with the learned potential PET-MAD, and partly relaxed in r²SCAN with the channel's inner planes held. The barriers use this stack's line-up, HSE06 edges for the channel, and dielectric-dependent PBE0 edges for the vibrating glass. The channel is two mirrored halves, whose backs are capped with hydrogen and face each other across a gap.", "check_against_measurements": {"summary": "Barriers for holes were compared with 18 photoemission values from three groups, mostly of simple oxides on GaN. A change of insulator within one group's values was 0.63 eV off, against 1.03 eV for predicting no change, but among the metal oxides alone it was hardly better than predicting no change. Barriers for electrons failed the same check (1.6 eV off, no better than no change), and oxynitrides, the interface's own dipole and the other properties are unchecked.", "properties": {"barrier for holes": {"bar": "missed, with an error in a change of 0.63 eV, where 0.5 was allowed and predicting no change gives 1.03", "least_change_taken_as_resolved": "0.65 eV"}}, "failed": {"barrier for electrons": "an error in a change of 1.63 eV, against a bar of 0.50 and 1.60 for predicting no change"}}, "caveats": ["By our own rule, a cell is partly crystallised if its cations' strongest Bragg peak is over half a perfect crystal's. Glassy ones have 0.15 to 0.4 of it, and some lie between.", "The hybrid's gaps of these glasses can miss those of real films by about 2 eV either way. Silica's is 9.9 eV against a measured 8.9 (Afanas'ev and Stesmans, 2000), and MgO's barriers on GaN are 2.3 eV for holes and 0.1 for electrons, against a measured 1.2 and 2.8 (Supardan and colleagues, 2019)."], "caution": "Some of these results are doubtful; see the notes after them.", "against_photoemission": "This very pair wasn't compared. In the check's Al₂O₃ on 4H-SiC, the insulator's conduction edge over the channel's valence edge is 0.82 eV below one group's measured value, and the barrier for holes is 0.71 eV above one group's measured value. In the check's Al₂Hf₂O₇ on 4H-SiC, the insulator's conduction edge over the channel's valence edge is 0.24 eV below one group's measured value, and the barrier for holes is 1.01 eV above one group's measured value. Nitrogen moves the valence edge, and this design may miss by another amount.", "quench_ps": 13.8, "partly_crystallised": false, "strongest_bragg_peak_of_the_cations": 0.279, "barriers_ev": {"electrons": -1.01, "holes": 1.634}, "r2scan_gap_at_one_k_point_ev": 0.995, "largest_force_left_ev_angstrom": 0.155, "structure_from_learned_potential": {"lattice_angstrom": [[9.228, 5.328, 0.0], [-9.228, 5.328, 0.0], [0.0, 0.0, 45.8]], "sites_fractional": [["Si", 0.9965, 0.5013, 0.5995], ["Si", 0.1661, 0.8369, 0.5995], ["Si", 0.9992, 0.0065, 0.5987], ["Si", 0.1625, 0.3377, 0.5993], ["Si", 0.3314, 0.668, 0.5992], ["Si", 0.331, 0.1694, 0.5992], ["Si", 0.4985, 0.5025, 0.5997], ["Si", 0.6676, 0.8383, 0.597], ["Si", 0.4975, 0.003, 0.5991], ["Si", 0.6655, 0.3354, 0.5992], ["Si", 0.834, 0.6692, 0.5992], ["Si", 0.8307, 0.1686, 0.5983], ["C", 0.1637, 0.6686, 0.5854], ["C", 0.3319, 0.0032, 0.5852], ["C", 0.1667, 0.1718, 0.5852], ["C", 0.331, 0.5012, 0.5851], ["C", 0.4983, 0.836, 0.5848], ["C", 0.498, 0.3344, 0.5854], ["C", 0.6664, 0.6693, 0.5851], ["C", 0.8337, 0.0043, 0.5839], ["C", 0.6641, 0.1675, 0.585], ["C", 0.8319, 0.5016, 0.5847], ["C", 0.0005, 0.8386, 0.5855], ["C", 0.9969, 0.3356, 0.5848], ["Si", 0.1658, 0.6668, 0.544], ["Si", 0.3331, 0.0005, 0.5437], ["Si", 0.167, 0.1678, 0.5438], ["Si", 0.3327, 0.5, 0.5439], ["Si", 0.4994, 0.8337, 0.5436], ["Si", 0.4995, 0.3334, 0.544], ["Si", 0.6665, 0.6667, 0.5438], ["Si", 0.8336, 0.0008, 0.5432], ["Si", 0.6662, 0.1667, 0.5437], ["Si", 0.8332, 0.5002, 0.5438], ["Si", 0.0001, 0.8341, 0.544], ["Si", 0.9995, 0.334, 0.5436], ["C", 0.1667, 0.5, 0.5297], ["C", 0.3333, 0.8333, 0.5297], ["C", 0.1667, 1.0, 0.5297], ["C", 0.3333, 0.3333, 0.5297], ["C", 0.5, 0.6667, 0.5297], ["C", 0.5, 0.1667, 0.5297], ["C", 0.6667, 0.5, 0.5297], ["C", 0.8333, 0.8333, 0.5297], ["C", 0.6667, 1.0, 0.5297], ["C", 0.8333, 0.3333, 0.5297], ["C", 0.0, 0.6667, 0.5297], ["C", 0.0, 0.1667, 0.5297], ["Si", 0.1667, 0.5, 0.4884], ["Si", 0.3333, 0.8333, 0.4884], ["Si", 0.1667, 1.0, 0.4884], ["Si", 0.3333, 0.3333, 0.4884], ["Si", 0.5, 0.6667, 0.4884], ["Si", 0.5, 0.1667, 0.4884], ["Si", 0.6667, 0.5, 0.4884], ["Si", 0.8333, 0.8333, 0.4884], ["Si", 0.6667, 1.0, 0.4884], ["Si", 0.8333, 0.3333, 0.4884], ["Si", 0.0, 0.6667, 0.4884], ["Si", 0.0, 0.1667, 0.4884], ["C", 0.1667, 0.6667, 0.4746], ["C", 0.3333, 0.0, 0.4746], ["C", 0.1667, 0.1667, 0.4746], ["C", 0.3333, 0.5, 0.4746], ["C", 0.5, 0.8333, 0.4746], ["C", 0.5, 0.3333, 0.4746], ["C", 0.6667, 0.6667, 0.4746], ["C", 0.8333, 0.0, 0.4746], ["C", 0.6667, 0.1667, 0.4746], ["C", 0.8333, 0.5, 0.4746], ["C", 0.0, 0.8333, 0.4746], ["C", 0.0, 0.3333, 0.4746], ["Si", 0.1667, 0.6667, 0.4334], ["Si", 0.3333, 0.0, 0.4334], ["Si", 0.1667, 0.1667, 0.4334], ["Si", 0.3333, 0.5, 0.4334], ["Si", 0.5, 0.8333, 0.4334], ["Si", 0.5, 0.3333, 0.4334], ["Si", 0.6667, 0.6667, 0.4334], ["Si", 0.8333, 0.0, 0.4334], ["Si", 0.6667, 0.1667, 0.4334], ["Si", 0.8333, 0.5, 0.4334], ["Si", 0.0, 0.8333, 0.4334], ["Si", 0.0, 0.3333, 0.4334], ["C", 1.0, 0.5, 0.4198], ["C", 0.1667, 0.8333, 0.4198], ["C", 0.0, 0.0, 0.4198], ["C", 0.1667, 0.3333, 0.4198], ["C", 0.3333, 0.6667, 0.4198], ["C", 0.3333, 0.1667, 0.4198], ["C", 0.5, 0.5, 0.4198], ["C", 0.6667, 0.8333, 0.4198], ["C", 0.5, 1.0, 0.4198], ["C", 0.6667, 0.3333, 0.4198], ["C", 0.8333, 0.6667, 0.4198], ["C", 0.8333, 0.1667, 0.4198], ["Si", 1.0, 0.5, 0.3784], ["Si", 0.1667, 0.8333, 0.3784], ["Si", 0.0, 0.0, 0.3784], ["Si", 0.1667, 0.3333, 0.3784], ["Si", 0.3333, 0.6667, 0.3784], ["Si", 0.3333, 0.1667, 0.3784], ["Si", 0.5, 0.5, 0.3784], ["Si", 0.6667, 0.8333, 0.3784], ["Si", 0.5, 1.0, 0.3784], ["Si", 0.6667, 0.3333, 0.3784], ["Si", 0.8333, 0.6667, 0.3784], ["Si", 0.8333, 0.1667, 0.3784], ["C", 0.1667, 0.6667, 0.3647], ["C", 0.3333, 0.0, 0.3647], ["C", 0.1667, 0.1667, 0.3647], ["C", 0.3333, 0.5, 0.3647], ["C", 0.5, 0.8333, 0.3647], ["C", 0.5, 0.3333, 0.3647], ["C", 0.6667, 0.6667, 0.3647], ["C", 0.8333, 0.0, 0.3647], ["C", 0.6667, 0.1667, 0.3647], ["C", 0.8333, 0.5, 0.3647], ["C", 0.0, 0.8333, 0.3647], ["C", 0.0, 0.3333, 0.3647], ["H", 0.1667, 0.6667, 0.3413], ["H", 0.3333, 0.0, 0.3413], ["H", 0.1667, 0.1667, 0.3413], ["H", 0.3333, 0.5, 0.3413], ["H", 0.5, 0.8333, 0.3413], ["H", 0.5, 0.3333, 0.3413], ["H", 0.6667, 0.6667, 0.3413], ["H", 0.8333, 0.0, 0.3413], ["H", 0.6667, 0.1667, 0.3413], ["H", 0.8333, 0.5, 0.3413], ["H", 0.0, 0.8333, 0.3413], ["H", 0.0, 0.3333, 0.3413], ["Si", 0.0021, 0.5048, 0.9989], ["Si", 0.1677, 0.837, 0.0004], ["Si", 0.0, 0.0032, 0.9994], ["Si", 0.1716, 0.3362, 0.9987], ["Si", 0.3342, 0.6695, 0.0003], ["Si", 0.3359, 0.173, 0.9984], ["Si", 0.5039, 0.503, 0.0011], ["Si", 0.6679, 0.8334, 0.0005], ["Si", 0.5039, 0.0027, 0.0001], ["Si", 0.6684, 0.3342, 0.0], ["Si", 0.8365, 0.6681, 0.003], ["Si", 0.8327, 0.1676, 0.0002], ["C", 0.1673, 0.6689, 0.0138], ["C", 0.337, 0.0046, 0.0124], ["C", 0.1676, 0.168, 0.0134], ["C", 0.3362, 0.5031, 0.0138], ["C", 0.5022, 0.8359, 0.0141], ["C", 0.5028, 0.3361, 0.0139], ["C", 0.6687, 0.6688, 0.0145], ["C", 0.8331, 0.0018, 0.014], ["C", 0.668, 0.168, 0.0143], ["C", 0.8351, 0.4999, 0.0143], ["C", 0.0018, 0.8375, 0.0144], ["C", 0.0017, 0.3358, 0.0118], ["Si", 0.1664, 0.6667, 0.0548], ["Si", 0.3341, 0.0012, 0.0544], ["Si", 0.1669, 0.1668, 0.0544], ["Si", 0.3336, 0.5002, 0.0549], ["Si", 0.5004, 0.834, 0.0551], ["Si", 0.5002, 0.3335, 0.0549], ["Si", 0.6666, 0.667, 0.0555], ["Si", 0.8333, 0.0005, 0.055], ["Si", 0.6667, 0.1666, 0.0552], ["Si", 0.8337, 0.4995, 0.0552], ["Si", 0.0007, 0.8346, 0.0552], ["Si", 0.0005, 0.3338, 0.0542], ["C", 0.1667, 0.5, 0.0686], ["C", 0.3333, 0.8333, 0.0686], ["C", 0.1667, 1.0, 0.0686], ["C", 0.3333, 0.3333, 0.0686], ["C", 0.5, 0.6667, 0.0686], ["C", 0.5, 0.1667, 0.0686], ["C", 0.6667, 0.5, 0.0686], ["C", 0.8333, 0.8333, 0.0686], ["C", 0.6667, 1.0, 0.0686], ["C", 0.8333, 0.3333, 0.0686], ["C", 0.0, 0.6667, 0.0686], ["C", 0.0, 0.1667, 0.0686], ["Si", 0.1667, 0.5, 0.1099], ["Si", 0.3333, 0.8333, 0.1099], ["Si", 0.1667, 1.0, 0.1099], ["Si", 0.3333, 0.3333, 0.1099], ["Si", 0.5, 0.6667, 0.1099], ["Si", 0.5, 0.1667, 0.1099], ["Si", 0.6667, 0.5, 0.1099], ["Si", 0.8333, 0.8333, 0.1099], ["Si", 0.6667, 1.0, 0.1099], ["Si", 0.8333, 0.3333, 0.1099], ["Si", 0.0, 0.6667, 0.1099], ["Si", 0.0, 0.1667, 0.1099], ["C", 0.1667, 0.6667, 0.1237], ["C", 0.3333, 0.0, 0.1237], ["C", 0.1667, 0.1667, 0.1237], ["C", 0.3333, 0.5, 0.1237], ["C", 0.5, 0.8333, 0.1237], ["C", 0.5, 0.3333, 0.1237], ["C", 0.6667, 0.6667, 0.1237], ["C", 0.8333, 0.0, 0.1237], ["C", 0.6667, 0.1667, 0.1237], ["C", 0.8333, 0.5, 0.1237], ["C", 0.0, 0.8333, 0.1237], ["C", 0.0, 0.3333, 0.1237], ["Si", 0.1667, 0.6667, 0.1649], ["Si", 0.3333, 0.0, 0.1649], ["Si", 0.1667, 0.1667, 0.1649], ["Si", 0.3333, 0.5, 0.1649], ["Si", 0.5, 0.8333, 0.1649], ["Si", 0.5, 0.3333, 0.1649], ["Si", 0.6667, 0.6667, 0.1649], ["Si", 0.8333, 0.0, 0.1649], ["Si", 0.6667, 0.1667, 0.1649], ["Si", 0.8333, 0.5, 0.1649], ["Si", 0.0, 0.8333, 0.1649], ["Si", 0.0, 0.3333, 0.1649], ["C", 1.0, 0.5, 0.1786], ["C", 0.1667, 0.8333, 0.1786], ["C", 0.0, 0.0, 0.1786], ["C", 0.1667, 0.3333, 0.1786], ["C", 0.3333, 0.6667, 0.1786], ["C", 0.3333, 0.1667, 0.1786], ["C", 0.5, 0.5, 0.1786], ["C", 0.6667, 0.8333, 0.1786], ["C", 0.5, 1.0, 0.1786], ["C", 0.6667, 0.3333, 0.1786], ["C", 0.8333, 0.6667, 0.1786], ["C", 0.8333, 0.1667, 0.1786], ["Si", 1.0, 0.5, 0.2199], ["Si", 0.1667, 0.8333, 0.2199], ["Si", 0.0, 0.0, 0.2199], ["Si", 0.1667, 0.3333, 0.2199], ["Si", 0.3333, 0.6667, 0.2199], ["Si", 0.3333, 0.1667, 0.2199], ["Si", 0.5, 0.5, 0.2199], ["Si", 0.6667, 0.8333, 0.2199], ["Si", 0.5, 1.0, 0.2199], ["Si", 0.6667, 0.3333, 0.2199], ["Si", 0.8333, 0.6667, 0.2199], ["Si", 0.8333, 0.1667, 0.2199], ["C", 0.1667, 0.6667, 0.2337], ["C", 0.3333, 0.0, 0.2337], ["C", 0.1667, 0.1667, 0.2337], ["C", 0.3333, 0.5, 0.2337], ["C", 0.5, 0.8333, 0.2337], ["C", 0.5, 0.3333, 0.2337], ["C", 0.6667, 0.6667, 0.2337], ["C", 0.8333, 0.0, 0.2337], ["C", 0.6667, 0.1667, 0.2337], ["C", 0.8333, 0.5, 0.2337], ["C", 0.0, 0.8333, 0.2337], ["C", 0.0, 0.3333, 0.2337], ["H", 0.1667, 0.6667, 0.257], ["H", 0.3333, 0.0, 0.257], ["H", 0.1667, 0.1667, 0.257], ["H", 0.3333, 0.5, 0.257], ["H", 0.5, 0.8333, 0.257], ["H", 0.5, 0.3333, 0.257], ["H", 0.6667, 0.6667, 0.257], ["H", 0.8333, 0.0, 0.257], ["H", 0.6667, 0.1667, 0.257], ["H", 0.8333, 0.5, 0.257], ["H", 0.0, 0.8333, 0.257], ["H", 0.0, 0.3333, 0.257], ["O", 0.1022, 0.1594, 0.7629], ["Al", 0.9264, 0.284, 0.8204], ["Sn", 0.499, 0.8272, 0.6583], ["Al", 0.3185, 0.7233, 0.8846], ["N", 0.7598, 0.9789, 0.7481], ["O", 0.9703, 0.3243, 0.7435], ["O", 0.8856, 0.6925, 0.9147], ["O", 0.4427, 0.7118, 0.8083], ["O", 0.8739, 0.379, 0.6876], ["O", 0.195, 0.3463, 0.964], ["Sn", 0.165, 0.6662, 0.6603], ["Sn", 0.0326, 0.683, 0.9392], ["Sn", 0.5856, 0.1896, 0.7871], ["O", 0.3451, 0.1989, 0.9635], ["O", 0.146, 0.0014, 0.6833], ["O", 0.093, 0.9081, 0.7672], ["O", 0.7037, 0.7011, 0.7714], ["O", 0.8695, 0.939, 0.8045], ["O", 0.6774, 0.8656, 0.6325], ["Al", 0.7715, 0.4699, 0.8265], ["O", 0.6519, 0.2041, 0.7449], ["O", 0.4693, 0.8134, 0.9105], ["O", 0.8004, 0.2136, 0.7912], ["O", 0.8051, 0.3322, 0.8429], ["O", 0.1618, 0.842, 0.9652], ["Al", 0.7015, 0.5333, 0.762], ["O", 0.9712, 0.1907, 0.8456], ["O", 0.663, 0.4106, 0.795], ["O", 0.6681, 0.1799, 0.908], ["O", 0.3455, 0.689, 0.9652], ["O", 0.3324, 0.8795, 0.8656], ["Al", 0.9749, 0.8373, 0.6908], ["O", 0.4891, 0.0017, 0.6355], ["O", 0.5117, 0.5042, 0.9644], ["O", 0.5376, 0.968, 0.7867], ["Sn", 0.6922, 0.6665, 0.9403], ["O", 0.184, 0.7567, 0.9076], ["N", 0.488, 0.1244, 0.8283], ["Al", 0.4928, 0.8292, 0.9476], ["O", 0.8455, 0.6683, 0.6342], ["O", 0.1401, 0.3308, 0.6352], ["O", 0.6679, 0.3331, 0.6344], ["O", 0.5244, 0.0034, 0.963], ["O", 0.4362, 0.6701, 0.8653], ["O", 0.1791, 0.5452, 0.6951], ["Sn", 0.8053, 0.498, 0.6601], ["Al", 0.2192, 0.0952, 0.7753], ["Al", 0.4987, 0.4907, 0.6719], ["O", 0.6689, 0.9671, 0.6823], ["O", 0.8337, 0.1663, 0.6346], ["Al", 0.7978, 0.1726, 0.7523], ["O", 0.6144, 0.983, 0.8545], ["O", 0.572, 0.4168, 0.7388], ["O", 0.9462, 0.5759, 0.8126], ["O", 0.9992, 0.6781, 0.6873], ["O", 0.329, 0.3526, 0.685], ["O", 0.8128, 0.151, 0.9633], ["Al", 0.8339, 0.0094, 0.6563], ["O", 0.8427, 0.8663, 0.8638], ["Sn", 0.1667, 0.1929, 0.6642], ["N", 0.6505, 0.6658, 0.8977], ["Sn", 0.9955, 0.0243, 0.8386], ["Sn", 0.3463, 0.1926, 0.8438], ["O", 0.9943, 0.0267, 0.6342], ["Sn", 0.9974, 0.5101, 0.7207], ["O", 0.9785, 0.0037, 0.9642], ["N", 0.3709, 0.3954, 0.8426], ["O", 0.0146, 0.7417, 0.8628], ["O", 0.3973, 0.153, 0.764], ["O", 0.8827, 0.8195, 0.7253], ["O", 0.1629, 0.6514, 0.7455], ["Sn", 0.5852, 0.8086, 0.7742], ["Al", 0.1759, 0.8778, 0.8789], ["O", 0.6711, 0.3171, 0.9649], ["Sn", 0.5025, 0.4766, 0.8778], ["Al", 0.087, 0.6672, 0.8377], ["Sn", 0.0779, 0.7124, 0.776], ["O", 0.496, 0.7439, 0.735], ["O", 0.4551, 0.1562, 0.6962], ["Al", 0.3422, 0.3467, 0.9465], ["O", 0.7873, 0.9871, 0.9113], ["N", 0.331, 0.671, 0.6361], ["Al", 0.8342, 0.0061, 0.9467], ["O", 0.172, 0.5831, 0.8572], ["O", 0.1769, 0.8433, 0.6357], ["Sn", 0.629, 0.1794, 0.8665], ["N", 0.6659, 0.8307, 0.9618], ["O", 0.9771, 0.1755, 0.6784], ["N", 0.991, 0.4916, 0.638], ["O", 0.2834, 0.4642, 0.7464], ["Sn", 0.4196, 0.8967, 0.8234], ["O", 0.1737, 0.0382, 0.869], ["O", 0.4978, 0.5025, 0.6343], ["Sn", 0.6478, 0.8528, 0.882], ["Al", 0.9631, 0.3173, 0.6582], ["Sn", 0.341, 0.0219, 0.6657], ["Al", 0.5129, 0.2408, 0.729], ["Sn", 0.6942, 0.8315, 0.7102], ["O", 0.8376, 0.6624, 0.9673], ["Al", 0.3418, 0.5845, 0.7175], ["O", 0.3142, 0.1573, 0.636], ["O", 0.8871, 0.5755, 0.7527], ["O", 0.1102, 0.3974, 0.8021], ["Sn", 0.2951, 0.5266, 0.8298], ["O", 0.0021, 0.5152, 0.9631], ["O", 0.4967, 0.6531, 0.6874], ["Al", 0.8353, 0.702, 0.8764], ["O", 0.3712, 0.3992, 0.9114], ["O", 0.6641, 0.514, 0.6842], ["N", 0.2103, 0.7931, 0.8113], ["O", 0.3358, 0.8421, 0.6821], ["Al", 0.6679, 0.1768, 0.9448], ["O", 0.8355, 0.8632, 0.6763], ["O", 0.7207, 0.5464, 0.8548], ["Al", 0.1271, 0.3413, 0.7627], ["O", 0.1881, 0.1022, 0.8136], ["O", 0.5042, 0.2766, 0.8761], ["Sn", 0.9147, 0.931, 0.7629]]}, "structure_after_r2scan": {"lattice_angstrom": [[9.228, 5.328, 0.0], [-9.228, 5.328, 0.0], [0.0, 0.0, 45.8]], "sites_fractional": [["Si", 0.9977, 0.4987, 0.5989], ["Si", 0.167, 0.8347, 0.5991], ["Si", 1.0, 0.0038, 0.5983], ["Si", 0.1644, 0.3352, 0.5986], ["Si", 0.333, 0.6663, 0.5986], ["Si", 0.332, 0.1682, 0.5987], ["Si", 0.4992, 0.4992, 0.5983], ["Si", 0.6688, 0.8366, 0.5968], ["Si", 0.4989, 0.0013, 0.5987], ["Si", 0.6668, 0.3341, 0.599], ["Si", 0.8347, 0.6667, 0.5989], ["Si", 0.8316, 0.1658, 0.5981], ["C", 0.1649, 0.6667, 0.5853], ["C", 0.3329, 0.0018, 0.5854], ["C", 0.1676, 0.1696, 0.5851], ["C", 0.3319, 0.4995, 0.5847], ["C", 0.4996, 0.8347, 0.5847], ["C", 0.4991, 0.3319, 0.585], ["C", 0.6672, 0.6677, 0.585], ["C", 0.8345, 0.0021, 0.5838], ["C", 0.6655, 0.1662, 0.5852], ["C", 0.833, 0.4998, 0.5845], ["C", 0.0012, 0.8364, 0.5855], ["C", 0.9981, 0.3332, 0.5847], ["Si", 0.1658, 0.6664, 0.5438], ["Si", 0.3333, 0.0005, 0.5437], ["Si", 0.1672, 0.1675, 0.5436], ["Si", 0.3327, 0.4996, 0.5436], ["Si", 0.4997, 0.8335, 0.5435], ["Si", 0.4997, 0.3327, 0.5437], ["Si", 0.6668, 0.6666, 0.5437], ["Si", 0.8337, 0.0005, 0.5431], ["Si", 0.6664, 0.1664, 0.5437], ["Si", 0.8333, 0.4998, 0.5436], ["Si", 0.0002, 0.8338, 0.5439], ["Si", 0.9996, 0.3334, 0.5435], ["C", 0.1667, 0.5, 0.5297], ["C", 0.3333, 0.8333, 0.5297], ["C", 0.1667, 1.0, 0.5297], ["C", 0.3333, 0.3333, 0.5297], ["C", 0.5, 0.6667, 0.5297], ["C", 0.5, 0.1667, 0.5297], ["C", 0.6667, 0.5, 0.5297], ["C", 0.8333, 0.8333, 0.5297], ["C", 0.6667, 1.0, 0.5297], ["C", 0.8333, 0.3333, 0.5297], ["C", 0.0, 0.6667, 0.5297], ["C", 0.0, 0.1667, 0.5297], ["Si", 0.1667, 0.5, 0.4884], ["Si", 0.3333, 0.8333, 0.4884], ["Si", 0.1667, 1.0, 0.4884], ["Si", 0.3333, 0.3333, 0.4884], ["Si", 0.5, 0.6667, 0.4884], ["Si", 0.5, 0.1667, 0.4884], ["Si", 0.6667, 0.5, 0.4884], ["Si", 0.8333, 0.8333, 0.4884], ["Si", 0.6667, 1.0, 0.4884], ["Si", 0.8333, 0.3333, 0.4884], ["Si", 0.0, 0.6667, 0.4884], ["Si", 0.0, 0.1667, 0.4884], ["C", 0.1667, 0.6667, 0.4746], ["C", 0.3333, 0.0, 0.4746], ["C", 0.1667, 0.1667, 0.4746], ["C", 0.3333, 0.5, 0.4746], ["C", 0.5, 0.8333, 0.4746], ["C", 0.5, 0.3333, 0.4746], ["C", 0.6667, 0.6667, 0.4746], ["C", 0.8333, 0.0, 0.4746], ["C", 0.6667, 0.1667, 0.4746], ["C", 0.8333, 0.5, 0.4746], ["C", 0.0, 0.8333, 0.4746], ["C", 0.0, 0.3333, 0.4746], ["Si", 0.1667, 0.6667, 0.4334], ["Si", 0.3333, 0.0, 0.4334], ["Si", 0.1667, 0.1667, 0.4334], ["Si", 0.3333, 0.5, 0.4334], ["Si", 0.5, 0.8333, 0.4334], ["Si", 0.5, 0.3333, 0.4334], ["Si", 0.6667, 0.6667, 0.4334], ["Si", 0.8333, 0.0, 0.4334], ["Si", 0.6667, 0.1667, 0.4334], ["Si", 0.8333, 0.5, 0.4334], ["Si", 0.0, 0.8333, 0.4334], ["Si", 0.0, 0.3333, 0.4334], ["C", 1.0, 0.5, 0.4198], ["C", 0.1667, 0.8333, 0.4198], ["C", 0.0, 0.0, 0.4198], ["C", 0.1667, 0.3333, 0.4198], ["C", 0.3333, 0.6667, 0.4198], ["C", 0.3333, 0.1667, 0.4198], ["C", 0.5, 0.5, 0.4198], ["C", 0.6667, 0.8333, 0.4198], ["C", 0.5, 1.0, 0.4198], ["C", 0.6667, 0.3333, 0.4198], ["C", 0.8333, 0.6667, 0.4198], ["C", 0.8333, 0.1667, 0.4198], ["Si", 1.0, 0.5, 0.3784], ["Si", 0.1667, 0.8333, 0.3784], ["Si", 0.0, 0.0, 0.3784], ["Si", 0.1667, 0.3333, 0.3784], ["Si", 0.3333, 0.6667, 0.3784], ["Si", 0.3333, 0.1667, 0.3784], ["Si", 0.5, 0.5, 0.3784], ["Si", 0.6667, 0.8333, 0.3784], ["Si", 0.5, 1.0, 0.3784], ["Si", 0.6667, 0.3333, 0.3784], ["Si", 0.8333, 0.6667, 0.3784], ["Si", 0.8333, 0.1667, 0.3784], ["C", 0.1667, 0.6667, 0.3647], ["C", 0.3333, 0.0, 0.3647], ["C", 0.1667, 0.1667, 0.3647], ["C", 0.3333, 0.5, 0.3647], ["C", 0.5, 0.8333, 0.3647], ["C", 0.5, 0.3333, 0.3647], ["C", 0.6667, 0.6667, 0.3647], ["C", 0.8333, 0.0, 0.3647], ["C", 0.6667, 0.1667, 0.3647], ["C", 0.8333, 0.5, 0.3647], ["C", 0.0, 0.8333, 0.3647], ["C", 0.0, 0.3333, 0.3647], ["H", 0.1667, 0.6667, 0.3413], ["H", 0.3333, 0.0, 0.3413], ["H", 0.1667, 0.1667, 0.3413], ["H", 0.3333, 0.5, 0.3413], ["H", 0.5, 0.8333, 0.3413], ["H", 0.5, 0.3333, 0.3413], ["H", 0.6667, 0.6667, 0.3413], ["H", 0.8333, 0.0, 0.3413], ["H", 0.6667, 0.1667, 0.3413], ["H", 0.8333, 0.5, 0.3413], ["H", 0.0, 0.8333, 0.3413], ["H", 0.0, 0.3333, 0.3413], ["Si", 0.9995, 0.4997, 0.999], ["Si", 0.167, 0.8337, 0.0001], ["Si", 0.9983, 0.9998, 0.9992], ["Si", 0.1688, 0.3317, 0.9986], ["Si", 0.3311, 0.6652, 0.0004], ["Si", 0.3326, 0.1672, 0.9988], ["Si", 0.4981, 0.4963, 0.0018], ["Si", 0.6645, 0.8303, 0.0011], ["Si", 0.5005, 0.9984, 0.0003], ["Si", 0.6658, 0.3297, 0.9992], ["Si", 0.8352, 0.6644, 0.0008], ["Si", 0.831, 0.163, 0.9999], ["C", 0.1649, 0.6652, 0.0137], ["C", 0.3347, 0.0006, 0.0126], ["C", 0.1652, 0.1643, 0.0134], ["C", 0.3326, 0.4992, 0.0139], ["C", 0.4991, 0.8323, 0.0142], ["C", 0.5007, 0.3315, 0.0138], ["C", 0.667, 0.6644, 0.0135], ["C", 0.8312, 0.9982, 0.0139], ["C", 0.6663, 0.1645, 0.0137], ["C", 0.8324, 0.4972, 0.0134], ["C", 0.9995, 0.8332, 0.0134], ["C", 0.9994, 0.3314, 0.0116], ["Si", 0.166, 0.6661, 0.0548], ["Si", 0.3337, 0.0004, 0.0546], ["Si", 0.1664, 0.1662, 0.0545], ["Si", 0.3328, 0.4995, 0.055], ["Si", 0.5, 0.8335, 0.0552], ["Si", 0.5001, 0.3327, 0.0549], ["Si", 0.6668, 0.6663, 0.0552], ["Si", 0.833, 0.0, 0.055], ["Si", 0.6665, 0.1661, 0.055], ["Si", 0.8331, 0.4993, 0.0548], ["Si", 0.0001, 0.8336, 0.0548], ["Si", 0.0, 0.3329, 0.0542], ["C", 0.1667, 0.5, 0.0686], ["C", 0.3333, 0.8333, 0.0686], ["C", 0.1667, 1.0, 0.0686], ["C", 0.3333, 0.3333, 0.0686], ["C", 0.5, 0.6667, 0.0686], ["C", 0.5, 0.1667, 0.0686], ["C", 0.6667, 0.5, 0.0686], ["C", 0.8333, 0.8333, 0.0686], ["C", 0.6667, 1.0, 0.0686], ["C", 0.8333, 0.3333, 0.0686], ["C", 0.0, 0.6667, 0.0686], ["C", 0.0, 0.1667, 0.0686], ["Si", 0.1667, 0.5, 0.1099], ["Si", 0.3333, 0.8333, 0.1099], ["Si", 0.1667, 1.0, 0.1099], ["Si", 0.3333, 0.3333, 0.1099], ["Si", 0.5, 0.6667, 0.1099], ["Si", 0.5, 0.1667, 0.1099], ["Si", 0.6667, 0.5, 0.1099], ["Si", 0.8333, 0.8333, 0.1099], ["Si", 0.6667, 1.0, 0.1099], ["Si", 0.8333, 0.3333, 0.1099], ["Si", 0.0, 0.6667, 0.1099], ["Si", 0.0, 0.1667, 0.1099], ["C", 0.1667, 0.6667, 0.1237], ["C", 0.3333, 0.0, 0.1237], ["C", 0.1667, 0.1667, 0.1237], ["C", 0.3333, 0.5, 0.1237], ["C", 0.5, 0.8333, 0.1237], ["C", 0.5, 0.3333, 0.1237], ["C", 0.6667, 0.6667, 0.1237], ["C", 0.8333, 0.0, 0.1237], ["C", 0.6667, 0.1667, 0.1237], ["C", 0.8333, 0.5, 0.1237], ["C", 0.0, 0.8333, 0.1237], ["C", 0.0, 0.3333, 0.1237], ["Si", 0.1667, 0.6667, 0.1649], ["Si", 0.3333, 0.0, 0.1649], ["Si", 0.1667, 0.1667, 0.1649], ["Si", 0.3333, 0.5, 0.1649], ["Si", 0.5, 0.8333, 0.1649], ["Si", 0.5, 0.3333, 0.1649], ["Si", 0.6667, 0.6667, 0.1649], ["Si", 0.8333, 0.0, 0.1649], ["Si", 0.6667, 0.1667, 0.1649], ["Si", 0.8333, 0.5, 0.1649], ["Si", 0.0, 0.8333, 0.1649], ["Si", 0.0, 0.3333, 0.1649], ["C", 1.0, 0.5, 0.1786], ["C", 0.1667, 0.8333, 0.1786], ["C", 0.0, 0.0, 0.1786], ["C", 0.1667, 0.3333, 0.1786], ["C", 0.3333, 0.6667, 0.1786], ["C", 0.3333, 0.1667, 0.1786], ["C", 0.5, 0.5, 0.1786], ["C", 0.6667, 0.8333, 0.1786], ["C", 0.5, 1.0, 0.1786], ["C", 0.6667, 0.3333, 0.1786], ["C", 0.8333, 0.6667, 0.1786], ["C", 0.8333, 0.1667, 0.1786], ["Si", 1.0, 0.5, 0.2199], ["Si", 0.1667, 0.8333, 0.2199], ["Si", 0.0, 0.0, 0.2199], ["Si", 0.1667, 0.3333, 0.2199], ["Si", 0.3333, 0.6667, 0.2199], ["Si", 0.3333, 0.1667, 0.2199], ["Si", 0.5, 0.5, 0.2199], ["Si", 0.6667, 0.8333, 0.2199], ["Si", 0.5, 1.0, 0.2199], ["Si", 0.6667, 0.3333, 0.2199], ["Si", 0.8333, 0.6667, 0.2199], ["Si", 0.8333, 0.1667, 0.2199], ["C", 0.1667, 0.6667, 0.2337], ["C", 0.3333, 0.0, 0.2337], ["C", 0.1667, 0.1667, 0.2337], ["C", 0.3333, 0.5, 0.2337], ["C", 0.5, 0.8333, 0.2337], ["C", 0.5, 0.3333, 0.2337], ["C", 0.6667, 0.6667, 0.2337], ["C", 0.8333, 0.0, 0.2337], ["C", 0.6667, 0.1667, 0.2337], ["C", 0.8333, 0.5, 0.2337], ["C", 0.0, 0.8333, 0.2337], ["C", 0.0, 0.3333, 0.2337], ["H", 0.1667, 0.6667, 0.257], ["H", 0.3333, 0.0, 0.257], ["H", 0.1667, 0.1667, 0.257], ["H", 0.3333, 0.5, 0.257], ["H", 0.5, 0.8333, 0.257], ["H", 0.5, 0.3333, 0.257], ["H", 0.6667, 0.6667, 0.257], ["H", 0.8333, 0.0, 0.257], ["H", 0.6667, 0.1667, 0.257], ["H", 0.8333, 0.5, 0.257], ["H", 0.0, 0.8333, 0.257], ["H", 0.0, 0.3333, 0.257], ["O", 0.0929, 0.1121, 0.7616], ["Al", 0.9233, 0.2453, 0.8201], ["Sn", 0.5019, 0.8228, 0.6582], ["Al", 0.3206, 0.686, 0.8855], ["N", 0.7487, 0.9337, 0.7482], ["O", 0.9609, 0.2793, 0.7432], ["O", 0.9759, 0.7576, 0.908], ["O", 0.4371, 0.6628, 0.8079], ["O", 0.8736, 0.3648, 0.6869], ["O", 0.1902, 0.3379, 0.9636], ["Sn", 0.1679, 0.6566, 0.6603], ["Sn", 0.0403, 0.6755, 0.9397], ["Sn", 0.5796, 0.1475, 0.7875], ["O", 0.3396, 0.1863, 0.9637], ["O", 0.1494, 0.9979, 0.6826], ["O", 0.0868, 0.8639, 0.7676], ["O", 0.7061, 0.6627, 0.7721], ["O", 0.8746, 0.8979, 0.8045], ["O", 0.6798, 0.8638, 0.6324], ["Al", 0.7745, 0.4313, 0.8274], ["O", 0.6426, 0.1585, 0.7451], ["O", 0.4753, 0.7864, 0.9107], ["O", 0.7947, 0.1714, 0.7913], ["O", 0.7997, 0.2883, 0.8434], ["O", 0.1673, 0.8377, 0.9646], ["Al", 0.7013, 0.4942, 0.7627], ["O", 0.9677, 0.1506, 0.845], ["O", 0.6635, 0.3709, 0.7959], ["O", 0.6712, 0.1518, 0.9087], ["O", 0.3414, 0.6819, 0.9653], ["O", 0.312, 0.8294, 0.8654], ["Al", 0.9806, 0.8283, 0.6894], ["O", 0.491, 0.9981, 0.6355], ["O", 0.4985, 0.4917, 0.9648], ["O", 0.5308, 0.9219, 0.7871], ["Sn", 0.6659, 0.6547, 0.9429], ["O", 0.1824, 0.7003, 0.9083], ["N", 0.4835, 0.0831, 0.8287], ["Al", 0.4858, 0.8226, 0.9477], ["O", 0.846, 0.6631, 0.6339], ["O", 0.1446, 0.3275, 0.635], ["O", 0.6708, 0.3335, 0.6343], ["O", 0.5182, 0.9964, 0.9628], ["O", 0.4469, 0.6374, 0.8668], ["O", 0.1748, 0.515, 0.6929], ["Sn", 0.8145, 0.4957, 0.6598], ["Al", 0.2117, 0.052, 0.775], ["Al", 0.512, 0.4892, 0.6695], ["O", 0.6718, 0.9542, 0.6835], ["O", 0.8371, 0.1621, 0.6346], ["Al", 0.7888, 0.1273, 0.7525], ["O", 0.6069, 0.943, 0.8552], ["O", 0.573, 0.3794, 0.7394], ["O", 0.9498, 0.5206, 0.8122], ["O", 0.0051, 0.6717, 0.685], ["O", 0.3356, 0.3693, 0.6854], ["O", 0.8094, 0.1414, 0.9626], ["Al", 0.8373, 0.0041, 0.6564], ["O", 0.8316, 0.8227, 0.8616], ["Sn", 0.1716, 0.1897, 0.6636], ["N", 0.6697, 0.6278, 0.9001], ["Sn", 0.9951, 0.9858, 0.8386], ["Sn", 0.3403, 0.1482, 0.8448], ["O", 0.997, 0.0244, 0.6339], ["Sn", 0.999, 0.4693, 0.7211], ["O", 0.9766, 0.9991, 0.9641], ["N", 0.3778, 0.3573, 0.8433], ["O", 0.0077, 0.6915, 0.8589], ["O", 0.3915, 0.1123, 0.7639], ["O", 0.8822, 0.7903, 0.7237], ["O", 0.1605, 0.6123, 0.7452], ["Sn", 0.5717, 0.7582, 0.7727], ["Al", 0.1466, 0.82, 0.882], ["O", 0.6671, 0.3109, 0.9638], ["Sn", 0.5107, 0.4398, 0.8789], ["Al", 0.0932, 0.6236, 0.8367], ["Sn", 0.0748, 0.67, 0.7758], ["O", 0.4946, 0.6774, 0.7336], ["O", 0.4522, 0.1449, 0.6949], ["Al", 0.333, 0.3299, 0.9467], ["O", 0.7916, 0.9513, 0.9105], ["N", 0.3342, 0.6693, 0.6356], ["Al", 0.8317, 0.9951, 0.9461], ["O", 0.1787, 0.5396, 0.8562], ["O", 0.1797, 0.839, 0.6355], ["Sn", 0.6257, 0.1398, 0.8671], ["N", 0.6585, 0.8267, 0.9621], ["O", 0.9844, 0.1722, 0.6782], ["N", 0.9935, 0.486, 0.6376], ["O", 0.2661, 0.4123, 0.7432], ["Sn", 0.4153, 0.8556, 0.8244], ["O", 0.1618, 0.9896, 0.8674], ["O", 0.4945, 0.4895, 0.6328], ["Sn", 0.6498, 0.8145, 0.8819], ["Al", 0.9708, 0.3131, 0.6571], ["Sn", 0.3387, 0.0099, 0.6643], ["Al", 0.5091, 0.2038, 0.7295], ["Sn", 0.6912, 0.8015, 0.7084], ["O", 0.8341, 0.6583, 0.9638], ["Al", 0.3344, 0.5139, 0.7116], ["O", 0.316, 0.1568, 0.6362], ["O", 0.8849, 0.5368, 0.7527], ["O", 0.1094, 0.3517, 0.8015], ["Sn", 0.2939, 0.4791, 0.8294], ["O", 0.9968, 0.5044, 0.9631], ["O", 0.5079, 0.6492, 0.683], ["Al", 0.8445, 0.6733, 0.8764], ["O", 0.3716, 0.3761, 0.9112], ["O", 0.6724, 0.513, 0.6838], ["N", 0.2113, 0.749, 0.8098], ["O", 0.3366, 0.8333, 0.6822], ["Al", 0.6645, 0.167, 0.9455], ["O", 0.8433, 0.8593, 0.676], ["O", 0.723, 0.5074, 0.8564], ["Al", 0.1186, 0.2935, 0.7619], ["O", 0.1897, 0.0726, 0.8131], ["O", 0.4972, 0.2322, 0.8774], ["Sn", 0.9042, 0.8825, 0.7627]]}, "definitions": "The barrier for holes is the channel's valence edge less the insulator's, and that for electrons is the insulator's conduction edge less the channel's. By our own rule, the glass's valence edge passes over one filled level for every 20 anions, which in oxides usually puts it 0.2 to 0.7 eV under the highest, and with nitrogen can put it further. Its conduction edge passes over up to as many empty levels that are spread over fewer than ten atoms.", "notes_on_the_results": {"known_limit": "Against 12 measured cases on GaN and SiC, ten of this method's conduction edges were within about 0.8 eV, as often high as low. MgO's was about 3 eV too low, and that of an oxide of Al and Ti 1.5 eV too high. So a change in the barrier for electrons between insulators was no better than predicting none. "}, "run_times": ["r²SCAN and HSE06 on the channel's crystal (8 atoms): 8 s on 16 vCPUs (Intel Xeon).", "melt, quench and vibrations of the glass with PET-MAD, 6 runs (117 atoms): 1,388 to 1,760 s each on 4 vCPUs (AMD EPYC, Intel Xeon).", "r²SCAN relaxation of the glass in the DFT code, 6 runs (117 atoms): 97 to 1,505 s each on 16 vCPUs (AMD EPYC, Intel Xeon).", "levels of the glass in the DFT code, once with HSE06 and twice with dielectric-dependent PBE0, 6 runs (117 atoms): 240 to 433 s each on 16 vCPUs (AMD EPYC).", "melt and quench of the insulator on the channel with PET-MAD, 10 runs (286 atoms): 706 to 1,508 s each on 16 vCPUs (AMD EPYC, Intel Xeon).", "r²SCAN relaxation of the stack in the DFT code, 10 runs (382 atoms): 201 to 907 s each on 16 vCPUs (AMD EPYC, Intel Xeon)."]}